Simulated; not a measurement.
{"formula": "C14H18BrClN2", "space_group": "P-1", "property": "spin–orbit splittings at the band edges", "method": {"name": "r²SCAN with spin–orbit coupling", "program": "dft", "known_error": "In our tests on 11 semiconductors with no atom heavier than tellurium, r²SCAN's split-off energies were typically 5% under the measured ones (in Carrier and Wei, arXiv:cond-mat/0403409), while its gaps are usually too narrow, and its spin splittings have had only one test against measurement (Sakano et al., arXiv:1205.3005)."}, "notes": ["The bands, and so the gap, were made self-consistent with spin–orbit coupling, with no atom moved.", "The crystal has an inversion, which with time reversal keeps every level twofold, so no band's spins are split.", "Coordinates of k are in the reciprocal axes of the conventional cell.", "The remaining notes are on the crystal's structure and ground state.", "In a crystal of molecules, the gap in r²SCAN+rVV10 was typically 35 to 45% narrower than by G₀W₀ in our tests."], "structure": {"cell": {"a": 7.363, "b": 7.346, "c": 13.137, "alpha": 83.16, "beta": 89.84, "gamma": 76.89}, "sites": [["C", "2i", 0.0084, 0.2417, 0.1276], ["C", "2i", 0.0866, 0.4091, 0.1395], ["C", "2i", 0.1003, 0.4781, 0.2275], ["C", "2i", 0.099, 0.0209, 0.7633], ["C", "2i", 0.1916, 0.0668, 0.8568], ["C", "2i", 0.2433, 0.9496, 0.6826], ["C", "2i", 0.2656, 0.7574, 0.7502], ["C", "2i", 0.28, 0.9867, 0.4022], ["C", "2i", 0.3137, 0.7919, 0.4166], ["C", "2i", 0.3755, 0.2342, 0.6418], ["C", "2i", 0.4002, 0.7399, 0.8397], ["C", "2i", 0.4026, 0.0384, 0.6547], ["C", "2i", 0.4234, 0.0702, 0.3668], ["C", "2i", 0.4833, 0.6795, 0.394], ["H", "2i", 0.025, 0.8695, 0.2607], ["H", "2i", 0.0499, 0.4154, 0.2978], ["H", "2i", 0.0892, 0.7261, 0.9394], ["H", "2i", 0.1226, 0.1267, 0.1086], ["H", "2i", 0.0996, 0.0663, 0.9221], ["H", "2i", 0.1407, 0.4728, 0.0702], ["H", "2i", 0.167, 0.5946, 0.2304], ["H", "2i", 0.1457, 0.0728, 0.4184], ["H", "2i", 0.1653, 0.943, 0.613], ["H", "2i", 0.2272, 0.2038, 0.8443], ["H", "2i", 0.2413, 0.3212, 0.6584], ["H", "2i", 0.2938, 0.6277, 0.714], ["H", "2i", 0.3773, 0.8891, 0.9655], ["H", "2i", 0.3805, 0.6314, 0.9004], ["H", "2i", 0.3983, 0.2227, 0.3578], ["H", "2i", 0.479, 0.9906, 0.8677], ["H", "2i", 0.4549, 0.2971, 0.1829], ["H", "2i", 0.4943, 0.4724, 0.5952], ["N", "2i", 0.0691, 0.8276, 0.7785], ["N", "2i", 0.3709, 0.9232, 0.885], ["Br", "2i", 0.1223, 0.6745, 0.4719], ["Cl", "2i", 0.3676, 0.8003, 0.1125]], "relaxed_in": "r²SCAN+rVV10", "starting_structure": "a measured one from the Crystallography Open Database"}, "values": {"r²SCAN_gap_without_the_coupling_eV": 3.73, "r²SCAN_gap_with_the_coupling_eV": 3.73, "valence_top_at": "zone-boundary point k = (0, 0.5, 0.5)", "conduction_bottom_at": "near k = (0.17, 0.25, 0.5)", "valence_spin_splitting_meV": 0, "valence_spin_splitting_coefficient_α_eV_Å": 0, "conduction_spin_splitting_meV": 0, "conduction_spin_splitting_coefficient_α_eV_Å": 0}, "ground_state": {"method": "r²SCAN+rVV10", "program": "dft", "energy_above_hull_meV_per_atom": 244, "magnetic_order": "none"}, "notes_on_the_results": {"notes": ["Without the coupling, neither edge is a threefold level that lies clear of the other bands, so no split-off energy is given."]}, "run_times": {"this_property": ["r²SCAN single point, 2 runs (72 atoms): 14 s (18 k-points) and 30 s (60 k-points) on 16 vCPUs (Intel Xeon).", "r²SCAN single point with band energies, 2 runs (72 atoms, 18 k-points): 20 s (bands at 73 k-points) and 21 s (bands at 68 k-points) on 16 vCPUs (AMD EPYC).", "r²SCAN+SOC single point with band energies (72 atoms, 18 k-points, with a search for the band edges over many further k-points): 33 s on 16 vCPUs (AMD EPYC).", "Together these used 31 vCPU-minutes."]}}